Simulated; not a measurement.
{"formula": "Na2Pb3ZrS6", "space_group": "C2/m", "property": "orbital make-up of the electronic states", "method": {"name": "r²SCAN, with Löwdin's projections of the states", "program": "our DFT code", "known_error": "In our tests on 61 crystals, our DFT code and VASP agreed within 0.05 eV on a centre and 1 point on a share nine times in ten, but another choice of orbitals often changes a share by 10 to 60% of itself, and typically moves a centre by 0.1 eV, or by 0.3 for an early metal's d and 0.7 for a metal's p."}, "notes": ["Our DFT code projects the states on free atoms' orbitals, made orthogonal by Löwdin's method, and our own script averages over energy, so counts and shares are approximate.", "A shell's centre is the mean energy of the middle 80% of its filled states, over all its element's atoms, and its marks are the means around their 10% and 90% points. Its count includes its share of the bonds, so a formally empty shell has one too.", "Energies are from the valence-band top, and states are counted down to −17 eV. A shell may have gaps between its marks, so its centre is a mean and needn't be a level. Weight in a distant band can pull a mark far out, and the centre too.", "The shares of the highest filled and the lowest empty state are means over any states that are degenerate with them. Those within 0.3 eV can differ, since a flatter band nearby can outweigh that state.", "The rest of the states lies in shells that aren't named, such as most elements' outer s, or in no orbital, as between the atoms. Most metals' empty p shells aren't projected on, so their neighbours' counts and shares take in part of that weight.", "These states are calculated without spin–orbit coupling, which would split Pb 6p.", "The remaining notes are on the crystal's structure and ground state.", "Without spin–orbit coupling, the gap in r²SCAN of a compound of Pb, Bi or Po can be far wider than the real one, as it is in PbTe and Bi₂Te₃.", "With spin–orbit coupling a gap in r²SCAN is usually too narrow, so it needn't be nearer the real one than the gap without."], "structure": {"cell": {"a": 7.094, "b": 12.229, "c": 7.023, "beta": 108.93}, "sites": [["Na", "4g", 0, 0.168, 0], ["Pb", "2c", 0, 0, 0.5], ["Pb", "4h", 0, 0.3346, 0.5], ["Zr", "2b", 0, 0.5, 0], ["S", "4i", 0.2768, 0, 0.2388], ["S", "8j", 0.2254, 0.3507, 0.2207]], "relaxed_in": "r²SCAN", "starting_structure": "a calculated one from the Alexandria database"}, "values": {"filled_shells": {"Pb 6s": {"electrons_per_atom": 1.9, "centre_eV": -7.23, "lower_mark_eV": -9.7, "upper_mark_eV": -1.5}, "Pb 6p": {"electrons_per_atom": 1.5, "centre_eV": null, "lower_mark_eV": null, "upper_mark_eV": -2.0}, "Zr 4d": {"electrons_per_atom": 2.5, "centre_eV": null, "lower_mark_eV": null, "upper_mark_eV": -1.5}, "S 3p": {"electrons_per_atom": 4.8, "centre_eV": -2.56, "lower_mark_eV": -4.5, "upper_mark_eV": -1.2}}, "shares_within_0.3_eV_of_the_valence_band_top_percent": {"S 3p": 77, "Pb 6s": 17, "Zr 4d": 2, "Pb 6p": 2, "the rest": 2}, "shares_within_0.3_eV_of_the_conduction_band_bottom_percent": {"Zr 4d": 66, "Pb 6p": 15, "S 3p": 8, "the rest": 10}, "shares_of_the_highest_filled_state_percent": {"S 3p": 80, "Pb 6s": 18, "Pb 6p": 1, "the rest": 2}, "shares_of_the_lowest_empty_state_percent": {"Zr 4d": 63, "Pb 6p": 20, "S 3p": 5, "the rest": 11}}, "ground_state": {"method": "r²SCAN", "program": "our DFT code", "energy_above_hull_meV_per_atom": 29, "magnetic_order": "none"}, "notes_on_the_results": {"notes": ["Part of Pb 6p lies far down, among the s bands, which pull its lower mark down to −12.6 eV, and can pull its centre too, which comes out at −4.59 eV, so neither is given as a value.", "Part of Zr 4d lies far down, among the s bands, which pull its lower mark down to −10.3 eV, and can pull its centre too, which comes out at −3.55 eV, so neither is given as a value."]}, "run_times": {"this_property": ["Our DFT code, r²SCAN single point with density of states (12 atoms, 100 k-points, 900-point k-mesh for the density of states): 22 s on 16 vCPUs (AMD EPYC)."]}}